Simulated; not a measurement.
{"formula": "Zn3OF4", "space_group": "Cc", "property": "Bader charges", "method": {"name": "r²SCAN, with Bader's analysis of the density", "program": "our DFT code", "known_error": "In our tests on over 100 crystals, our DFT code's and VASP's mean charges of an element differed by 0.01 e in the median, and by about 0.3 e at most, in perchlorates, where our DFT code's match a calculation with all the electrons."}, "notes": ["A Bader charge is not an oxidation state: in a salt it's usually smaller, and in an alloy it also counts how the atoms share the space.", "Our own script averages the atoms' charges, and gives any maximum of the density on a bond between two like atoms of a non-metal or metalloid to those atoms.", "The remaining notes are on the crystal's structure and ground state.", "The gap of a halide in r²SCAN is typically 25 to 35% too narrow, by our tests."], "values": {"mean_charges_e": {"Zn": 1.46, "O": -1.25, "F": -0.78}, "mean_basin_volumes_Å3": {"Zn": 9.3, "O": 14.9, "F": 12.5}}, "structure": {"cell": {"a": 10.22, "b": 5.294, "c": 7.334, "beta": 110.63}, "sites": [["Zn", "4a", 0, 0.0063, 0], ["Zn", "4a", 0.1255, 0.4791, 0.2233], ["Zn", "4a", 0.3392, 0.0053, 0.2684], ["O", "4a", 0.1678, 0.16, 0.1479], ["F", "4a", 0.0631, 0.3505, 0.4464], ["F", "4a", 0.3124, 0.3556, 0.8497], ["F", "4a", 0.3908, 0.1663, 0.5466], ["F", "4a", 0.489, 0.2716, 0.2438]], "relaxed_in": "r²SCAN", "starting_structure": "a calculated one from the Alexandria database"}, "ground_state": {"method": "r²SCAN", "program": "our DFT code", "energy_above_hull_meV_per_atom": 95, "magnetic_order": "none"}, "run_times": {"this_property": ["Our DFT code, r²SCAN single point with Bader charges (16 atoms, 240 k-points): 12 s on 16 vCPUs (AMD EPYC)."]}}